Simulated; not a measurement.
{"formula": "Ba3PtSb2", "space_group": "Pnma", "property": "Bader charges", "method": {"name": "r²SCAN+rVV10, with Bader's analysis of the density", "program": "our DFT code", "known_error": "In our tests on over 100 crystals, our DFT code's and VASP's mean charges of an element differed by 0.01 e in the median, and by about 0.3 e at most, in perchlorates, where our DFT code's match a calculation with all the electrons."}, "notes": ["Sites are numbered by element in the order of the structure's list, and are given only where an element's atoms differ by 0.05 e or more.", "A Bader charge is not an oxidation state: in a salt it's usually smaller, and in an alloy it also counts how the atoms share the space.", "Our own script averages the atoms' charges, and gives any maximum of the density on a bond between two like atoms of a non-metal or metalloid to those atoms.", "The values leave out spin–orbit coupling.", "The remaining notes are on the crystal's structure and ground state.", "Without spin–orbit coupling, a narrow gap in r²SCAN+rVV10 of a compound of Sb, Te, Hg or Tl can be too wide as well as too narrow."], "caution": "The crystal's structure or ground state is in some doubt; see the notes after the results.", "structure": {"cell": {"a": 13.491, "b": 4.861, "c": 12.972}, "sites": [["Ba", "4c", 0.0565, 0.25, 0.1203], ["Ba", "4c", 0.2235, 0.25, 0.796], ["Ba", "4c", 0.3855, 0.25, 0.0504], ["Pt", "4c", 0.1193, 0.25, 0.3608], ["Sb", "4c", 0.2952, 0.25, 0.4862], ["Sb", "4c", 0.4765, 0.25, 0.8078]], "relaxed_in": "r²SCAN+rVV10", "starting_structure": "a calculated one from the Alexandria database"}, "values": {"mean_charges_e": {"Ba": 1.23, "Pt": -1.16, "Sb": -1.27}, "charges_of_unlike_sites_e": {"Sb1": -1.49, "Sb2": -1.05}, "mean_basin_volumes_Å3": {"Ba": 30.6, "Pt": 30.4, "Sb": 45.3}}, "ground_state": {"method": "r²SCAN+rVV10", "program": "our DFT code", "energy_above_hull_meV_per_atom": 25, "magnetic_order": "none"}, "notes_on_the_results": {"notes": ["The remaining notes are on the crystal's structure and ground state.", "The ground state's band edges weren't searched for again with spin–orbit coupling, so its gap with that may be too wide."]}, "run_times": {"this_property": ["Our DFT code, r²SCAN+rVV10 single point with Bader charges (24 atoms, 60 k-points): 62 s on 16 vCPUs (Intel Xeon)."]}}